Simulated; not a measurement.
{"formula": "FeNbO4", "space_group": "P2/c", "property": "orbital make-up of the electronic states", "method": {"name": "r²SCAN+U (U = 2.5 eV on Fe), with Löwdin's projections of the states", "program": "our DFT code", "known_error": "In our tests on eleven compounds of Cr to Ni, VASP's U, which acts on other orbitals than our DFT code's, gave the d states 1 to 9 points more of the valence edge, in one made the lowest empty state another band's, and moved the d states' centre up by up to 0.4 eV and the anion's p down by up to 0.6 in the five where those were compared, while another choice of orbitals often changes a share by 10 to 60% of itself."}, "notes": ["Our DFT code projects the states on free atoms' orbitals, made orthogonal by Löwdin's method, and our own script averages over energy, so counts and shares are approximate.", "A shell's centre is the mean energy of the middle 80% of its filled states, over all its element's atoms, and its marks are the means around their 10% and 90% points. Its count includes its share of the bonds, so a formally empty shell has one too.", "What a shell has below the lowest energy that is counted, as in the 2s bands of N, O and F, is left out, so its count can be short.", "Energies are from the valence-band top, and states are counted down to −12 eV. A shell may have gaps between its marks, so its centre is a mean and needn't be a level. Weight in a distant band can pull a mark far out, and the centre too.", "The U lowers the filled states of the shell that it acts on and raises the empty ones, so these figures depend on its size.", "The shares of the highest filled and the lowest empty state are means over any states that are degenerate with them. Those within 0.3 eV can differ, since a flatter band nearby can outweigh that state.", "The rest of the states lies in shells that aren't named, such as most elements' outer s, or in no orbital, as between the atoms. Most metals' empty p shells aren't projected on, so their neighbours' counts and shares take in part of that weight.", "The remaining notes are on the crystal's structure and ground state.", "In our tests on oxides, the gap in r²SCAN with a U missed measured ones by 0.5 eV on average, and was about as often too wide as too narrow.", "r²SCAN+U can choose the wrong magnetic order, or give one to a crystal that really has none."], "values": {"filled_shells": {"Fe 3d": {"electrons_per_atom": 5.6, "centre_eV": -5.74, "lower_mark_eV": -6.9, "upper_mark_eV": -1.9}, "Nb 4d": {"electrons_per_atom": 2.5, "centre_eV": -3.78, "lower_mark_eV": -5.6, "upper_mark_eV": -1.5}, "O 2p": {"electrons_per_atom": 5.0, "centre_eV": -2.57, "lower_mark_eV": -5.2, "upper_mark_eV": -0.6}}, "shares_within_0.3_eV_of_the_valence_band_top_percent": {"O 2p": 83, "Fe 3d": 12, "Nb 4d": 2, "the rest": 2}, "shares_within_0.3_eV_of_the_conduction_band_bottom_percent": {"Fe 3d": 84, "Nb 4d": 8, "O 2p": 6, "the rest": 1}, "shares_of_the_highest_filled_state_percent": {"O 2p": 84, "Fe 3d": 13, "Nb 4d": 1, "the rest": 2}, "shares_of_the_lowest_empty_state_percent": {"Fe 3d": 80, "Nb 4d": 12, "O 2p": 5, "the rest": 3}}, "structure": {"cell": {"a": 4.667, "b": 5.631, "c": 4.994, "beta": 90.55}, "sites": [["Fe", "2e", 0, 0.1695, 0.25], ["Nb", "2f", 0.5, 0.684, 0.25], ["O", "4g", 0.2315, 0.1153, 0.917], ["O", "4g", 0.275, 0.3873, 0.4237]], "relaxed_in": "r²SCAN+U (U = 2.5 eV on Fe)", "starting_structure": "a measured one from the Crystallography Open Database"}, "ground_state": {"method": "r²SCAN+U", "program": "our DFT code", "energy_above_hull_meV_per_atom": 0, "magnetic_order": "antiferromagnetic"}, "run_times": {"this_property": ["Our DFT code, r²SCAN+U single point with density of states (24 atoms, 75 k-points, 660-point k-mesh for the density of states, spin-polarised): 88 s on 16 vCPUs (Intel Xeon)."]}}